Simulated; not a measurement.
{"formula": "C14H14Sn", "space_group": "P-1", "property": "orbital make-up of the electronic states", "method": {"name": "r²SCAN+rVV10, with Löwdin's projections of the states", "program": "our DFT code", "known_error": "In our tests on 61 crystals, our DFT code and VASP agreed within 0.05 eV on a centre and 1 point on a share nine times in ten, but another choice of orbitals often changes a share by 10 to 60% of itself, and typically moves a centre by 0.1 eV, or by 0.3 for an early metal's d and 0.7 for a metal's p."}, "notes": ["Our DFT code projects the states on free atoms' orbitals, made orthogonal by Löwdin's method, and our own script averages over energy, so counts and shares are approximate.", "A shell's centre is the mean energy of the middle 80% of its filled states, over all its element's atoms, and its marks are the means around their 10% and 90% points. Its count includes its share of the bonds, so a formally empty shell has one too.", "Energies are from the valence-band top, and states are counted down to −12 eV, or −17 for Sn 5s, Sn 5p and C 2p. A shell may have gaps between its marks, so its centre is a mean and needn't be a level. Weight in a distant band can pull a mark far out, and the centre too.", "The shares of the highest filled and the lowest empty state are means over any states that are degenerate with them. Those within 0.3 eV can differ, since a flatter band nearby can outweigh that state.", "The rest of the states lies in shells that aren't named, such as most elements' outer s, or in no orbital, as between the atoms.", "These states are calculated without spin–orbit coupling, which would split Sn 5p.", "The remaining notes are on the crystal's structure and ground state.", "In a crystal of molecules, the gap in r²SCAN+rVV10 was typically 35 to 45% narrower than by G₀W₀ in our tests."], "structure": {"cell": {"a": 7.296, "b": 7.887, "c": 10.47, "alpha": 107.7, "beta": 109.09, "gamma": 90.03}, "sites": [["Sn", "2i", 0.1612, 0.1985, 0.0463], ["C", "2i", 0.0084, 0.315, 0.6344], ["C", "2i", 0.0444, 0.8834, 0.7512], ["C", "2i", 0.0654, 0.8249, 0.6151], ["C", "2i", 0.0796, 0.2833, 0.5102], ["C", "2i", 0.1098, 0.707, 0.0518], ["C", "2i", 0.1329, 0.1814, 0.2411], ["C", "2i", 0.2015, 0.0025, 0.8643], ["C", "2i", 0.1994, 0.7898, 0.4311], ["C", "2i", 0.2314, 0.8721, 0.5878], ["C", "2i", 0.2524, 0.3378, 0.5015], ["C", "2i", 0.2743, 0.2877, 0.366], ["C", "2i", 0.3657, 0.0451, 0.8357], ["C", "2i", 0.3847, 0.9807, 0.6994], ["C", "2i", 0.4139, 0.3906, 0.1216], ["H", "2i", -0.0048, 0.5418, 0.3158], ["H", "2i", 0.1059, 0.2659, 0.7165], ["H", "2i", 0.0889, 0.6266, 0.115], ["H", "2i", 0.166, 0.6274, 0.9705], ["H", "2i", 0.2153, 0.8228, 0.1218], ["H", "2i", 0.2091, 0.8933, 0.3831], ["H", "2i", 0.3108, 0.7015, 0.4138], ["H", "2i", 0.3693, 0.4202, 0.595], ["H", "2i", 0.3974, 0.5137, 0.1979], ["H", "2i", 0.4098, 0.3371, 0.3609], ["H", "2i", 0.4281, 0.4223, 0.0309], ["H", "2i", 0.4857, 0.1365, 0.9207], ["H", "2i", 0.455, 0.6656, 0.8291], ["H", "2i", 0.516, 0.0217, 0.6844]], "relaxed_in": "r²SCAN+rVV10", "starting_structure": "a measured one from the Crystallography Open Database"}, "values": {"filled_shells": {"Sn 5s": {"electrons_per_atom": 1.1, "centre_eV": -7.25, "lower_mark_eV": -12.7, "upper_mark_eV": -4.7}, "Sn 5p": {"electrons_per_atom": 1.9, "centre_eV": -3.38, "lower_mark_eV": -11.7, "upper_mark_eV": -1.5}, "C 2p": {"electrons_per_atom": 3.2, "centre_eV": -5.13, "lower_mark_eV": -11.2, "upper_mark_eV": -1.5}, "H 1s": {"electrons_per_atom": 0.6, "centre_eV": -5.42, "lower_mark_eV": -9.3, "upper_mark_eV": -3.1}}, "shares_within_0.3_eV_of_the_valence_band_top_percent": {"C 2p": 94, "H 1s": 4, "the rest": 2}, "shares_within_0.3_eV_of_the_conduction_band_bottom_percent": {"C 2p": 89, "H 1s": 4, "Sn 5p": 2, "the rest": 5}, "shares_of_the_highest_filled_state_percent": {"C 2p": 94, "H 1s": 4, "the rest": 2}, "shares_of_the_lowest_empty_state_percent": {"C 2p": 87, "H 1s": 4, "Sn 5p": 3, "the rest": 6}}, "ground_state": {"method": "r²SCAN+rVV10", "program": "our DFT code", "energy_above_hull_meV_per_atom": 177, "magnetic_order": "none"}, "notes_on_the_results": {"notes": ["The remaining notes are on the crystal's structure and ground state.", "Its volume ends 6% smaller than in the measured structure from which it began. The calculation leaves out thermal and zero-point expansion."]}, "run_times": {"this_property": ["Our DFT code, r²SCAN+rVV10 single point with density of states (58 atoms, 48 k-points, 384-point k-mesh for the density of states): 1.7 min on 16 vCPUs (AMD EPYC)."]}}